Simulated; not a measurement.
{"series": "Core levels after a step on bare Ge(100), with buckled dimers (p(2×2)): HY dissociates at a bond to H", "what_changes": "the molecule HY", "about": "These values are gathered from the members' own records, and the series may have further members that aren't given here. A pair of members is compared in the methods that have both. The methods disagree on it if two put it in opposite orders, each by more than any stated margin, and it's otherwise too close to tell if one is within that margin. Signs are counted likewise. A percentage is null where the mean size is within the margin. Agreement between methods doesn't show that they're right.", "quantities": [{"quantity": "shift from the substrate's own line, of a surface atom that the species has changed, in eV", "methods_and_checks": ["Plane-wave PAW DFT in VASP 6.6.1, as the difference of total energies with and without a core hole, corrected on a surface for the hole's periodic images. Each functional takes the same structure, which r²SCAN+rVV10 in our DFT code relaxed, mostly from a learned potential's proposal. Each element's binding energies are tied to one measured line, so the functionals' agreement on their size shows little, and it's their changes between members that test them. The runs have a frozen core, and on our test molecules r²SCAN's 2p shifts of Al, Si, P and S were on average 6 to 7% larger than all-electron PySCF's, by up to 0.6 eV, and some metals' were off by as large a share or more. A small shift whose initial- and final-state parts nearly cancel can be off by a larger one. A member with unlike atoms of an element gives the sort that its note names. Unless the quantity names an element, that atom can be of another element from one member to the next, as the one that binds comes first. Outside metals each face has its own zero, its vacuum level, so a change of binding energy between faces includes that of their potentials, and spectra wouldn't show it as it stands. Members can differ in their site and coverage, and their own records have the known errors."], "members": [{"member": "H₂", "note": "3d5/2 of surface Ge bonded to H and 3 Ge", "r²SCAN": 0.02, "HSE06": 0.02, "PBEsol": 0.01}, {"member": "H₂O", "note": "3d5/2 of surface Ge bonded to 3 Ge, and to O of the species", "r²SCAN": 0.58, "HSE06": 0.61, "PBEsol": 0.54}, {"member": "H₂S", "note": "3d5/2 of surface Ge bonded to 3 Ge, and to S of the species; its sort is unchecked against measurements", "r²SCAN": 0.22, "HSE06": 0.24, "PBEsol": 0.2}, {"member": "MeOH", "note": "3d5/2 of surface Ge bonded to 3 Ge, and to O of the species", "r²SCAN": 0.52, "HSE06": 0.55, "PBEsol": 0.47}, {"member": "NH₃", "note": "3d5/2 of surface Ge bonded to 3 Ge, and to N of the species", "r²SCAN": 0.25, "HSE06": 0.25, "PBEsol": 0.23}, {"member": "N₂H₄", "note": "3d5/2 of surface Ge bonded to 3 Ge, and to N of the species", "r²SCAN": 0.42, "HSE06": 0.46, "PBEsol": 0.36}], "agreement": {"margin": 0.1, "all methods": {"on_each_member's_sign": {"agree": 5, "disagree": 0, "too_close_to_tell": 1}, "on_each_pair's_order": {"agree": 12, "disagree": 0, "too_close_to_tell": 3}}, "HSE06 against r²SCAN": {"on_each_member's_sign": {"agree": 5, "disagree": 0, "too_close_to_tell": 1}, "on_each_pair's_order": {"agree": 12, "disagree": 0, "too_close_to_tell": 3}, "mean_difference": 0.02, "mean_absolute_difference_as_percent_of_the_mean_size": 6.0, "mean_absolute_difference_in_changes_between_members_as_percent_of_their_mean_size": 7.8}, "PBEsol against r²SCAN": {"on_each_member's_sign": {"agree": 5, "disagree": 0, "too_close_to_tell": 1}, "on_each_pair's_order": {"agree": 12, "disagree": 0, "too_close_to_tell": 3}, "mean_difference": -0.0333, "mean_absolute_difference_as_percent_of_the_mean_size": 10.0, "mean_absolute_difference_in_changes_between_members_as_percent_of_their_mean_size": 9.3}}}, {"quantity": "O 1s binding energy from the clean face's vacuum level, in eV", "methods_and_checks": ["Plane-wave PAW DFT in VASP 6.6.1, as the difference of total energies with and without a core hole, corrected on a surface for the hole's periodic images. Each functional takes the same structure, which r²SCAN+rVV10 in our DFT code relaxed, mostly from a learned potential's proposal. Each element's binding energies are tied to one measured line, so the functionals' agreement on their size shows little, and it's their changes between members that test them. The runs have a frozen core, and on our test molecules r²SCAN's 2p shifts of Al, Si, P and S were on average 6 to 7% larger than all-electron PySCF's, by up to 0.6 eV, and some metals' were off by as large a share or more. A small shift whose initial- and final-state parts nearly cancel can be off by a larger one. A member with unlike atoms of an element gives the sort that its note names. Unless the quantity names an element, that atom can be of another element from one member to the next, as the one that binds comes first. Outside metals each face has its own zero, its vacuum level, so a change of binding energy between faces includes that of their potentials, and spectra wouldn't show it as it stands. Members can differ in their site and coverage, and their own records have the known errors."], "members": [{"member": "H₂O", "note": "1s of O in OH, bonded to H, and to Ge of the surface", "r²SCAN": 536.07, "HSE06": 536.0, "PBEsol": 536.06}, {"member": "MeOH", "note": "1s of O in CH3O, bonded to C, and to Ge of the surface", "r²SCAN": 535.8, "HSE06": 535.72, "PBEsol": 535.87}], "agreement": {"margin": 0.1, "all methods": {"on_each_member's_sign": {"agree": 2, "disagree": 0}, "on_each_pair's_order": {"agree": 1, "disagree": 0}}, "HSE06 against r²SCAN": {"on_each_member's_sign": {"agree": 2, "disagree": 0}, "on_each_pair's_order": {"agree": 1, "disagree": 0}, "mean_difference": -0.075, "mean_absolute_difference_as_percent_of_the_mean_size": 0.0, "mean_absolute_difference_in_changes_between_members_as_percent_of_their_mean_size": 3.7}, "PBEsol against r²SCAN": {"on_each_member's_sign": {"agree": 2, "disagree": 0}, "on_each_pair's_order": {"agree": 1, "disagree": 0}, "mean_difference": 0.03, "mean_absolute_difference_as_percent_of_the_mean_size": 0.0, "mean_absolute_difference_in_changes_between_members_as_percent_of_their_mean_size": 29.6}}}, {"quantity": "N 1s binding energy from the clean face's vacuum level, in eV", "methods_and_checks": ["Plane-wave PAW DFT in VASP 6.6.1, as the difference of total energies with and without a core hole, corrected on a surface for the hole's periodic images. Each functional takes the same structure, which r²SCAN+rVV10 in our DFT code relaxed, mostly from a learned potential's proposal. Each element's binding energies are tied to one measured line, so the functionals' agreement on their size shows little, and it's their changes between members that test them. The runs have a frozen core, and on our test molecules r²SCAN's 2p shifts of Al, Si, P and S were on average 6 to 7% larger than all-electron PySCF's, by up to 0.6 eV, and some metals' were off by as large a share or more. A small shift whose initial- and final-state parts nearly cancel can be off by a larger one. A member with unlike atoms of an element gives the sort that its note names. Unless the quantity names an element, that atom can be of another element from one member to the next, as the one that binds comes first. Outside metals each face has its own zero, its vacuum level, so a change of binding energy between faces includes that of their potentials, and spectra wouldn't show it as it stands. Members can differ in their site and coverage, and their own records have the known errors."], "members": [{"member": "NH₃", "note": "1s of N in NH2, bonded to 2 H, and to Ge of the surface", "r²SCAN": 402.56, "HSE06": 402.53, "PBEsol": 402.57}, {"member": "N₂H₄", "note": "1s of N in H3N2, bonded to H and N, and to Ge of the surface", "r²SCAN": 404.09, "HSE06": 404.11, "PBEsol": 404.09}], "agreement": {"margin": 0.1, "all methods": {"on_each_member's_sign": {"agree": 2, "disagree": 0}, "on_each_pair's_order": {"agree": 1, "disagree": 0}}, "HSE06 against r²SCAN": {"on_each_member's_sign": {"agree": 2, "disagree": 0}, "on_each_pair's_order": {"agree": 1, "disagree": 0}, "mean_difference": -0.005, "mean_absolute_difference_as_percent_of_the_mean_size": 0.0, "mean_absolute_difference_in_changes_between_members_as_percent_of_their_mean_size": 3.3}, "PBEsol against r²SCAN": {"on_each_member's_sign": {"agree": 2, "disagree": 0}, "on_each_pair's_order": {"agree": 1, "disagree": 0}, "mean_difference": 0.005, "mean_absolute_difference_as_percent_of_the_mean_size": 0.0, "mean_absolute_difference_in_changes_between_members_as_percent_of_their_mean_size": 0.7}}}]}